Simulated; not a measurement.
{"formula": "CaCrP2O7", "space_group": "P2_1/c", "property": "band gap", "method": {"name": "HSE06, without phonons or spin–orbit coupling", "program": "dft", "known_error": "In our tests on 44 magnetic insulators of 3d metals, HSE06 missed the measured gap, mostly an edge of absorption, by 0.7 eV on average, and was usually too wide."}, "notes": ["Excitations within a partly filled d shell can absorb light far below this gap.", "Coordinates of k are in the reciprocal axes of the conventional cell.", "The remaining notes are on the crystal's structure and ground state.", "r²SCAN+U can choose the wrong magnetic order, or give one to a crystal that really has none."], "caution": "The crystal's structure or ground state is in some doubt; see the notes after the results.", "structure": {"cell": {"a": 7.41, "b": 8.84, "c": 9.124, "beta": 117.85}, "sites": [["Ca", "4e", 0.2376, 0.042, 0.3891], ["Cr", "4e", 0.2756, 0.0724, 0.8964], ["P", "4e", 0.0083, 0.7455, 0.9575], ["P", "4e", 0.4437, 0.7233, 0.2593], ["O", "4e", 0.0502, 0.1026, 0.6505], ["O", "4e", 0.0294, 0.613, 0.3756], ["O", "4e", 0.123, 0.236, 0.9554], ["O", "4e", 0.2296, 0.6906, 0.0984], ["O", "4e", 0.403, 0.217, 0.3051], ["O", "4e", 0.4385, 0.6291, 0.8412], ["O", "4e", 0.4662, 0.5867, 0.3725]], "relaxed_in": "r²SCAN+U (U = 1 eV on Cr)", "starting_structure": "a calculated one from the Materials Project"}, "values": {"band_gap_eV": 3.92, "gap_type": "indirect, but nearly direct", "valence_top_at": "zone-boundary point k = (0.5, 0.5, 0)", "conduction_bottom_at": "Γ", "least_direct_gap_eV": 3.94, "least_direct_gap_at": "Γ", "sizes_of_the_largest_moments_within_atomic_spheres_μB": {"Cr": 3.19}}, "ground_state": {"method": "r²SCAN+U", "program": "dft", "energy_above_hull_meV_per_atom": 55, "band_gap_eV": 1.97, "magnetic_order": "antiferromagnetic"}, "notes_on_the_results": {"notes": ["The remaining notes are on the crystal's structure and ground state.", "Another structure of this formula, a measured one (COD 1534853) in space group P-1, lies 40 meV per atom below the crystal."]}, "run_times": {"this_property": ["HSE06 single point with band energies (44 atoms, 20 k-points, bands at 6 k-points, spin-polarised): 2.0 min on 32 vCPUs (Intel Xeon)."]}}